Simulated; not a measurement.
{"formula": "Zr4PtCu3", "space_group": "Pmm2", "property": "orbital make-up of the electronic states", "method": {"name": "r²SCAN, with Löwdin's projections of the states", "program": "our DFT code", "known_error": "In our tests on 61 crystals, our DFT code and VASP agreed within 0.05 eV on a centre and 1 point on a share nine times in ten, but another choice of orbitals often changes a share by 10 to 60% of itself, and typically moves a centre by 0.1 eV, or by 0.3 for an early metal's d and 0.7 for a metal's p."}, "notes": ["Our DFT code projects the states on free atoms' orbitals, made orthogonal by Löwdin's method, and our own script averages over energy, so counts and shares are approximate.", "A shell's centre is the mean energy of the middle 80% of its filled states, over all its element's atoms, and its marks are the means around their 10% and 90% points. Its count includes its share of the bonds, so a formally empty shell has one too.", "Energies are from the Fermi level, and states are counted down to −12 eV, or −17 for Zr 4d. A shell may have gaps between its marks, so its centre is a mean and needn't be a level. Weight in a distant band can pull a mark far out, and the centre too.", "Densities of states are of both spins, and are converged to about 5%, except beside narrow peaks and in dips. Those at the Fermi level are averaged over about 0.1 eV, so beside a steep edge they take in its tail.", "The rest of the states lies in shells that aren't named, such as most elements' outer s, or in no orbital, as between the atoms. Most metals' empty p shells aren't projected on, so their neighbours' counts and shares take in part of that weight.", "These states are calculated without spin–orbit coupling, which would split Pt 5d."], "caution": "The crystal's structure or ground state is in some doubt; see the notes after the results.", "structure": {"cell": {"a": 3.353, "b": 4.173, "c": 10.296}, "sites": [["Zr", "1a", 0, 0, 0], ["Zr", "1b", 0, 0.5, 0.2856], ["Zr", "1c", 0.5, 0, 0.4918], ["Zr", "1d", 0.5, 0.5, 0.7844], ["Pt", "1a", 0, 0, 0.7208], ["Cu", "1b", 0, 0.5, 0.5578], ["Cu", "1c", 0.5, 0, 0.2143], ["Cu", "1d", 0.5, 0.5, 0.0643]], "relaxed_in": "r²SCAN", "starting_structure": "a calculated one from the Alexandria database"}, "values": {"filled_shells": {"Zr 4d": {"electrons_per_atom": 3.1, "centre_eV": -2.07, "lower_mark_eV": -4.9, "upper_mark_eV": -0.3}, "Pt 5d": {"electrons_per_atom": 8.8, "centre_eV": -4.34, "lower_mark_eV": -5.4, "upper_mark_eV": -2.7}, "Cu 3d": {"electrons_per_atom": 9.6, "centre_eV": -3.57, "lower_mark_eV": -4.4, "upper_mark_eV": -2.9}}, "states_at_the_fermi_level_per_eV_per_atom": 0.73, "mean_states_per_eV_per_atom_in_ranges_from_the_fermi_level": {"−1.5 to 0 eV": 0.76, "−0.3 to 0 eV": 0.84, "0 to 0.3 eV": 0.79, "0 to 1.5 eV": 0.86}, "shares_at_the_fermi_level_percent": {"Zr 4d": 70, "Cu 3d": 6, "Pt 5d": 3, "the rest": 21}, "states_at_the_fermi_level_per_eV_per_atom_of_its_element": {"Zr 4d": 1.02, "Pt 5d": 0.17, "Cu 3d": 0.12}}, "ground_state": {"method": "r²SCAN", "program": "our DFT code", "energy_above_hull_meV_per_atom": 35, "magnetic_order": "antiferromagnetic", "kind_of_order_is_decided_in_this_method": false}, "notes_on_the_results": {"notes": ["Within 1.5 eV of the Fermi level the density of states, per eV and atom and averaged over about 0.1 eV, is highest (1.08) at +0.70 eV. Within 1.5 eV of the Fermi level it is lowest (0.54) at the lower end of that range.", "The remaining notes are on the crystal's structure and ground state.", "The magnetic order is undecided, since the lowest states are too close to rank with confidence. DFT often gives a metal weak moments that the real one lacks, so this one's may not be real."]}, "run_times": {"this_property": ["Our DFT code, r²SCAN single point with density of states (16 atoms, 297 k-points, 1,280-point k-mesh for the density of states, spin-polarised): 8.0 min on 16 vCPUs (AMD EPYC)."]}}